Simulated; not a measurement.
{"formula": "YCu3Ga4", "space_group": "P4/mmm", "property": "plasma frequency and Fermi velocity", "method": {"name": "r²SCAN", "program": "The DFT code and BoltzTraP2 26.3.1", "known_error": "In our tests on 28 metals, its plasma frequencies missed the measured ones by 13% in the median and were mostly too high, most of all in the magnets Fe and FeSn, at 1.7 and 2.6 times the measured."}, "notes": ["BoltzTraP2 interpolated the bands from 936 irreducible k-points. The sums over the Fermi surface are at 300 K, without spin–orbit coupling. The plasma frequency is Drude's, unscreened. All electrons are taken to have one mean free path λ, which isn't calculated. Correlations that make electrons heavier are left out."], "values": {"plasma_frequency_eV": 6.59, "rms_fermi_velocity_1e5_m_per_s": 8.54, "resistivity_times_mean_free_path_1e-16_ohm_m2": 10.2, "lowest_plasma_frequency_eV": 4.63, "highest_plasma_frequency_eV": 7.38, "resistivity_times_mean_free_path_along_best_axis_1e-16_ohm_m2": 8.14, "resistivity_times_mean_free_path_along_worst_axis_1e-16_ohm_m2": 21.1}, "structure": {"cell": {"a": 4.039, "c": 8.035}, "sites": [["Y", "1a", 0, 0, 0], ["Cu", "1b", 0, 0, 0.5], ["Cu", "2h", 0.5, 0.5, 0.1465], ["Ga", "4i", 0, 0.5, 0.3217]], "relaxed_in": "r²SCAN", "starting_structure": "a calculated one from the Alexandria database"}, "ground_state": {"method": "r²SCAN", "program": "dft", "energy_above_hull_meV_per_atom": 77, "magnetic_order": "none"}, "notes_on_the_results": {"notes": ["The plasma frequency is 7.38 eV in the ab plane and 4.63 along c, with a root mean square of 6.59. On their own k-mesh, these sums have 0.37 states per eV and atom at the Fermi level.", "The resistivity times λ is 8.14 × 10⁻¹⁶ Ω m² in the ab plane and 21.1 along c, with a harmonic mean of 10.2."]}, "run_times": {"this_property": ["r²SCAN single point with band energies, 2 runs (8 atoms, 384 k-points): 14 s (bands at 65 k-points) and 19 s (bands at 160 k-points) on 4 vCPUs (AMD EPYC).", "r²SCAN single point with band energies, 5 runs (8 atoms, 384 k-points): from 8 s (bands at 369 k-points) to 15 s (bands at 320 k-points) on 16 vCPUs (AMD EPYC), summing to 56 s.", "BoltzTraP2, band interpolation and Boltzmann transport, 4 runs (8 atoms, 5 bands): from 13 s (65 irreducible k-points) to 21 s (936 irreducible k-points) on 4 vCPUs (Intel Xeon), summing to 61 s.", "Together these used 21 vCPU-minutes."]}}